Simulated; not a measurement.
{"formula": "La2Pd4GeSb3", "space_group": "P-4m2", "property": "plasma frequency and Fermi velocity", "method": {"name": "r²SCAN", "program": "The DFT code and BoltzTraP2 26.3.1", "known_error": "In our tests on 28 metals, its plasma frequencies missed the measured ones by 13% in the median and were mostly too high, most of all in the magnets Fe and FeSn, at 1.7 and 2.6 times the measured."}, "notes": ["BoltzTraP2 interpolated the bands from 600 irreducible k-points. The sums over the Fermi surface are at 300 K, without spin–orbit coupling. The plasma frequency is Drude's, unscreened. All electrons are taken to have one mean free path λ, which isn't calculated. Correlations that make electrons heavier are left out."], "values": {"plasma_frequency_eV": 3.68, "rms_fermi_velocity_1e5_m_per_s": 5.15, "resistivity_times_mean_free_path_1e-16_ohm_m2": 20.6, "lowest_plasma_frequency_eV": 2.62, "highest_plasma_frequency_eV": 4.11, "resistivity_times_mean_free_path_along_best_axis_1e-16_ohm_m2": 16.6, "resistivity_times_mean_free_path_along_worst_axis_1e-16_ohm_m2": 39.7}, "structure": {"cell": {"a": 4.577, "c": 10.533}, "sites": [["La", "2g", 0, 0.5, 0.251], ["Pd", "1a", 0, 0, 0], ["Pd", "1b", 0.5, 0.5, 0], ["Pd", "2g", 0, 0.5, 0.6188], ["Ge", "1c", 0.5, 0.5, 0.5], ["Sb", "1d", 0, 0, 0.5], ["Sb", "2g", 0, 0.5, 0.8669]], "relaxed_in": "r²SCAN", "starting_structure": "a calculated one from the Alexandria database"}, "ground_state": {"method": "r²SCAN", "program": "dft", "energy_above_hull_meV_per_atom": 6, "magnetic_order": "none"}, "notes_on_the_results": {"notes": ["The plasma frequency is 4.11 eV in the ab plane and 2.62 along c, with a root mean square of 3.68. On their own k-mesh, these sums have 0.43 states per eV and atom at the Fermi level.", "The resistivity times λ is 16.6 × 10⁻¹⁶ Ω m² in the ab plane and 39.7 along c, with a harmonic mean of 20.6."]}, "run_times": {"this_property": ["r²SCAN single point with band energies (10 atoms, 196 k-points, bands at 40 k-points): 20 s on 4 vCPUs (AMD EPYC).", "r²SCAN single point with band energies, 6 runs (10 atoms, 196 k-points): from 12 s (bands at 105 k-points) to 38 s (bands at 320 k-points) on 16 vCPUs (AMD EPYC), summing to 2.9 min.", "BoltzTraP2, band interpolation and Boltzmann transport, 4 runs (10 atoms, 5 bands): from 4 s (40 irreducible k-points) to 7 s (600 irreducible k-points) on 4 vCPUs (AMD EPYC), summing to 20 s.", "Together these used 49 vCPU-minutes."]}}